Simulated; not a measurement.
{"formula": "YbCdTiSbO7", "space_group": "Imma", "property": "Bader charges", "method": {"name": "r²SCAN, with Bader's analysis of the density", "program": "our DFT code", "known_error": "In our tests on over 100 crystals, our DFT code's and VASP's mean charges of an element differed by 0.01 e in the median, and by about 0.3 e at most, in perchlorates, where our DFT code's match a calculation with all the electrons."}, "notes": ["A Bader charge is not an oxidation state: in a salt it's usually smaller, and in an alloy it also counts how the atoms share the space.", "Our own script averages the atoms' charges, and gives any maximum of the density on a bond between two like atoms of a non-metal or metalloid to those atoms.", "The values leave out spin–orbit coupling.", "The remaining notes are on the crystal's structure and ground state.", "r²SCAN binds trivalent Yb too weakly, by about 0.6 eV for each Yb atom beyond its usual error, and divalent YbCl₂ by 0.4, in our tests against measurement. It also puts Yb's filled 4f levels too high, which narrows the gap of a compound of divalent Yb or closes it.", "Beside the open 4f shell of trivalent Ce, Eu or Yb, the gap in r²SCAN usually opens at the 4f levels, and was 4 to 8 times too narrow in our tests on five oxides.", "With spin–orbit coupling a gap in r²SCAN is usually too narrow, so it needn't be nearer the real one than the gap without.", "r²SCAN can choose the wrong magnetic order, or give one to a crystal that really has none."], "caution": "The crystal's structure or ground state is in some doubt; see the notes after the results.", "structure": {"cell": {"a": 7.089, "b": 7.317, "c": 10.157}, "sites": [["Yb", "4a", 0, 0, 0], ["Cd", "4c", 0.25, 0.25, 0.25], ["Ti", "4d", 0.25, 0.25, 0.75], ["Sb", "4b", 0, 0, 0.5], ["O", "4e", 0, 0.25, 0.1187], ["O", "4e", 0, 0.25, 0.4206], ["O", "4e", 0, 0.25, 0.8236], ["O", "16j", 0.2065, 0.0549, 0.6216]], "relaxed_in": "r²SCAN", "starting_structure": "a calculated one from the Alexandria database"}, "values": {"mean_charges_e": {"Yb": 2.2, "Cd": 1.37, "Ti": 2.4, "Sb": 3.11, "O": -1.3}, "mean_basin_volumes_Å3": {"Yb": 12.5, "Cd": 14.2, "Ti": 6.7, "Sb": 8.7, "O": 12.8}}, "ground_state": {"method": "r²SCAN", "program": "our DFT code", "energy_above_hull_meV_per_atom": 0, "magnetic_order": "ferromagnetic", "kind_of_order_is_decided_in_this_method": false}, "notes_on_the_results": {"notes": ["The remaining notes are on the crystal's structure and ground state.", "The magnetic order is undecided, since the lowest states are too close to rank with confidence."]}, "run_times": {"this_property": ["Our DFT code, r²SCAN single point with Bader charges (22 atoms, 180 k-points, spin-polarised): 2.4 min on 16 vCPUs (Intel Xeon)."]}}